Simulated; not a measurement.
{"formula": "Ba3(BO3)2", "space_group": "C2/m", "property": "spin–orbit splittings at the band edges", "method": {"name": "r²SCAN with spin–orbit coupling", "program": "dft", "known_error": "In our tests on 11 semiconductors with no atom heavier than tellurium, r²SCAN's split-off energies were typically 5% under the measured ones (in Carrier and Wei, arXiv:cond-mat/0403409), while its gaps are usually too narrow, and its spin splittings have had only one test against measurement (Sakano et al., arXiv:1205.3005)."}, "notes": ["The bands, and so the gap, were made self-consistent with spin–orbit coupling, with no atom moved.", "The crystal has an inversion, which with time reversal keeps every level twofold, so no band's spins are split.", "The remaining notes are on the crystal's structure and ground state.", "The gap in r²SCAN is typically 20 to 30% too narrow, by our tests."], "caution": "The crystal's structure or ground state is in some doubt; see the notes after the results.", "structure": {"cell": {"a": 9.878, "b": 5.462, "c": 7.24, "beta": 117.85}, "sites": [["Ba", "2a", 0, 0, 0], ["Ba", "4i", 0.1989, 0, 0.6708], ["B", "4i", 0.4614, 0, 0.2697], ["O", "4i", 0.3037, 0, 0.1667], ["O", "8j", 0.0433, 0.2816, 0.317]], "relaxed_in": "r²SCAN", "starting_structure": "a calculated one from the Alexandria database"}, "values": {"r²SCAN_gap_without_the_coupling_eV": 3.51, "r²SCAN_gap_with_the_coupling_eV": 3.51, "valence_top_at": "Γ", "conduction_bottom_at": "Γ", "valence_spin_splitting_meV": 0, "valence_spin_splitting_coefficient_α_eV_Å": 0, "conduction_spin_splitting_meV": 0, "conduction_spin_splitting_coefficient_α_eV_Å": 0}, "ground_state": {"method": "r²SCAN", "program": "dft", "energy_above_hull_meV_per_atom": 32, "magnetic_order": "none"}, "notes_on_the_results": {"notes": ["Without the coupling, neither edge is a threefold level that lies clear of the other bands, so no split-off energy is given.", "The remaining notes are on the crystal's structure and ground state.", "The crystal lies 32 meV per atom above another structure of this formula, one from our own calculations in space group C2/c."]}, "run_times": {"this_property": ["r²SCAN+SOC single point with band energies (11 atoms, 60 k-points, with a search for the band edges over many further k-points): 13 s on 16 vCPUs (AMD EPYC)."]}}